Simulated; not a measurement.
{"formula": "Na2RuF6", "space_group": "P4_2/mnm", "property": "altermagnetism and spin splitting", "method": {"name": "r²SCAN", "program": "dft", "known_error": "Its classing of a given order agreed with a second analysis for all 137 antiferromagnets in our tests, so it is as sure as the calculated order and structure."}, "notes": ["These values belong to the calculated collinear order, which may well not be the real one, and another order would have others.", "The remaining notes are on the crystal's structure and ground state.", "r²SCAN can choose the wrong magnetic order, or give one to a crystal that really has none."], "caution": "Some of these results are doubtful; see the notes after them.", "structure": {"cell": {"a": 4.972, "c": 10.046}, "sites": [["Na", "4e", 0, 0, 0.3332], ["Ru", "2a", 0, 0, 0], ["F", "4f", 0.2691, 0.2691, 0], ["F", "8j", 0.3151, 0.3151, 0.3557]], "relaxed_in": "r²SCAN", "starting_structure": "a calculated one from the Alexandria database"}, "values": {"is_altermagnet": false, "largest_spin_moment_within_a_sphere_μB": 1.17, "best_other_order_less_best_altermagnet_meV_per_magnetic_atom": -0.4}, "ground_state": {"method": "r²SCAN", "program": "dft", "energy_above_hull_meV_per_atom": 0, "magnetic_order": "antiferromagnetic", "kind_of_order_is_decided_in_this_method": false}, "notes_on_the_results": {"notes": ["In the calculated order, spins are opposed in all of the Ru–Ru pairs at 4.97 Å and in half at 6.13 Å. The real crystal's pattern can be another.", "It isn't an altermagnet, since a translation takes one spin's atoms to the other's, which makes the two spins' bands the same at every k-point. Of the orders that were searched, the best altermagnet lies within 1 meV per Ru of it, which is too close to rank. That compares the best order of each sort on the structure and k-points of the search's rougher runs, and so leaves out what each gains by relaxing.", "The remaining notes are on the crystal's structure and ground state.", "The magnetic order is undecided, since the lowest states are too close to rank with confidence.", "Without a U, the gap in r²SCAN of a compound with moments on an open d shell can be several times too narrow.", "The ground state leaves out spin–orbit coupling, which is strong on Ru, and can change or remove the moments, and with them the order and any gap."]}}